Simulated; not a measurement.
{"material": "amorphous Sn₅₃Si₂₇Ga₂₀ oxide", "family": "amorphous oxide semiconductors", "design": {"base": "Sn", "second": "Si", "second_percent": 27, "third": "Ga", "third_percent": 20, "fourth": null, "fourth_percent": 0}, "nominal_atomic_percent": {"Ga": 6.9, "O": 65.52, "Si": 9.31, "Sn": 18.28}, "method": "One cell of this glass, which learned potentials quenched from the melt and DFT then relaxed. One cell's values scatter about the glass's. Springs kept the hot anions from pairing. So fast a quench leaves more disorder than a real glass has, and the composition may really crystallise or unmix. VASP then calculated the cells in r²SCAN+rVV10 at one k-point, without spin. A cell counts as relaxed if no force is over 0.15 eV/Å. A learned potential proposes how the ions follow a strain or a field, and directions in which it slides are pinned. That can leave one cell's modulus a fifth too high. The moduli are Voigt's averages, an upper bound. Neighbours are counted within 1.32 times the cation's usual distance to its three nearest anions, and their means are over the cations. The mean bond length averages each kind of bond's median. The formation energy is from the elements' crystals and molecules, whose runs had their own cutoff and k-meshes, with no correction. The electrons' responses are plain r²SCAN's. The spectrum is of independent electrons on a finer mesh, with the empty bands raised by HSE06's shift. Tauc's line is fitted where α is 30,000 to 200,000 per cm, and no gap is given where it ends well below the cells' lowest transitions. The index is at 633 nm, from ε∞ in a finite field, with that spectrum's dispersion.", "check_against_measurements": {"summary": "Against measurements on dense films and bulk glasses of oxides and oxynitrides, this method's mean error, and its root-mean-square error in a change, were: density 1% low and 5% (45 cases); Young's modulus 18% low and 21% (29 cases); index 1% high and 3% (34 cases); dielectric constant κ 3% low and 37% (76 cases); Tauc gap 13% low and 23% (31 cases, and 1 with no value). Over amorphous materials of all sorts, they were 1% high and 2% for 50 bond lengths, and 1% high and 13% for 53 coordination numbers. No formation energy or thermal conductivity was compared.", "properties": {"density": {"bar": "met", "least_change_taken_as_resolved": "12%"}, "Young's modulus": {"bar": "missed, with an error in a change of 21% (23% among films), against a bar of 11% and 64% for predicting no change", "least_change_taken_as_resolved": "26%"}, "refractive index": {"bar": "missed, with an error in a change of 4.1% among films, against a bar of 3.5% and 19% for predicting no change", "least_change_taken_as_resolved": "7%"}, "dielectric constant κ": {"bar": "missed, with an error in a change of 37% (45% among films), against a bar of 15% and 90% for predicting no change", "least_change_taken_as_resolved": "57%"}, "mean bond length": {"bar": "missed, with an error in a change of 2.7% among films, against a bar of 2% and 22% for predicting no change", "least_change_taken_as_resolved": "4%"}, "mean coordination number": {"bar": "missed, with an error in a change of 13% (15% among films), against a bar of 10% and 69% for predicting no change", "least_change_taken_as_resolved": "17%"}}}, "atoms_in_the_cell": {"Ga": 6, "O": 65, "Si": 9, "Sn": 19}, "density_g_per_cm3": 4.989, "youngs_modulus_gpa": 72.652, "mean_coordination": 5.029, "mean_bond_length_angstrom": 1.943, "formation_energy_ev_per_atom": -2.041, "bulk_modulus_gpa": 67.298, "shear_modulus_gpa": 27.518, "failures": [], "structure_from_the_learned_potential": {"cubic_cell_side_angstrom": 11.056, "positions_angstrom": {"Ga": [[6.393, 3.975, 10.146], [9.095, 1.661, 4.107], [7.197, 4.702, 2.178], [3.194, 5.153, 9.788], [9.178, 5.886, 0.37], [0.892, 6.937, 0.346]], "O": [[3.345, 1.42, 7.799], [6.625, 7.16, 8.478], [0.617, 7.099, 7.009], [1.552, 8.137, 10.227], [6.812, 4.432, 8.15], [0.306, 4.527, 6.744], [7.5, 2.536, 10.463], [6.647, 0.037, 7.908], [10.625, 2.474, 10.897], [2.378, 5.459, 0.369], [3.368, 9.701, 9.145], [3.375, 6.596, 8.772], [9.377, 10.779, 4.223], [0.9, 4.186, 2.499], [5.786, 7.797, 2.469], [8.36, 0.341, 0.455], [9.17, 3.249, 7.363], [10.187, 1.864, 2.607], [0.517, 2.009, 7.419], [1.988, 3.645, 9.572], [3.164, 8.303, 6.079], [8.74, 4.214, 1.319], [4.924, 2.084, 2.583], [5.243, 6.045, 6.125], [8.078, 4.62, 5.253], [1.803, 1.0, 10.123], [1.632, 5.795, 4.887], [2.737, 9.875, 0.767], [5.806, 4.127, 0.967], [7.69, 2.283, 2.842], [10.485, 2.653, 5.061], [1.245, 10.534, 7.118], [11.04, 10.129, 2.194], [4.008, 10.913, 5.872], [4.097, 7.969, 0.18], [4.644, 3.964, 9.497], [5.553, 2.824, 5.829], [6.127, 4.873, 3.566], [8.186, 8.901, 2.779], [7.851, 6.444, 1.677], [1.71, 7.358, 2.037], [10.938, 5.356, 0.097], [0.261, 8.948, 4.621], [3.733, 9.843, 3.415], [3.474, 2.894, 0.557], [10.839, 10.579, 10.598], [6.109, 10.946, 4.225], [5.118, 0.971, 9.728], [8.435, 9.267, 6.402], [7.359, 8.707, 0.414], [7.795, 1.674, 5.379], [2.319, 2.522, 4.961], [9.227, 1.023, 8.638], [8.333, 9.745, 9.407], [5.308, 9.045, 7.599], [10.114, 6.241, 5.082], [10.04, 7.662, 0.348], [8.642, 6.226, 7.266], [3.64, 4.335, 2.717], [7.636, 7.154, 4.827], [3.75, 6.939, 3.552], [5.68, 8.728, 4.982], [1.594, 1.781, 1.724], [0.901, 0.416, 4.326], [7.954, 5.488, 10.008]], "Si": [[10.927, 10.288, 3.82], [8.603, 6.084, 5.602], [4.734, 10.048, 4.657], [7.589, 5.856, 8.442], [10.59, 3.122, 6.65], [4.463, 3.386, 1.741], [2.967, 8.865, 10.439], [0.421, 5.909, 5.917], [7.254, 7.967, 1.816]], "Sn": [[3.656, 8.345, 2.096], [2.101, 1.026, 6.206], [7.359, 3.307, 6.525], [6.104, 1.955, 4.127], [4.584, 10.885, 8.06], [7.529, 0.696, 9.606], [1.298, 8.765, 6.295], [9.218, 9.485, 0.171], [2.246, 5.664, 3.043], [0.93, 2.384, 3.535], [4.359, 7.302, 7.296], [11.025, 1.189, 9.266], [7.275, 9.022, 7.932], [7.718, 9.415, 4.605], [1.168, 3.726, 0.452], [3.491, 2.21, 9.714], [5.626, 6.641, 4.289], [1.198, 0.052, 0.886], [8.897, 2.241, 1.055]]}}, "structure_relaxed_by_dft": {"cubic_cell_side_angstrom": 10.97, "positions_angstrom": {"Ga": [[6.37, 3.992, 10.112], [9.013, 1.692, 4.089], [7.209, 4.503, 2.264], [3.175, 5.14, 9.712], [9.108, 5.832, 0.396], [0.872, 6.901, 0.327]], "O": [[3.358, 1.454, 7.723], [6.56, 7.135, 8.422], [0.588, 7.063, 7.025], [1.517, 8.098, 10.099], [6.74, 4.412, 8.093], [0.305, 4.518, 6.764], [7.48, 2.534, 10.365], [6.629, 0.096, 7.761], [10.572, 2.403, 10.779], [2.37, 5.429, 0.396], [3.386, 9.609, 9.021], [3.336, 6.601, 8.708], [9.293, 10.712, 4.18], [0.826, 4.185, 2.469], [5.714, 7.712, 2.426], [8.244, 0.317, 0.487], [9.076, 3.237, 7.344], [10.104, 1.827, 2.586], [0.523, 2.011, 7.356], [1.98, 3.628, 9.47], [3.127, 8.259, 6.029], [8.752, 4.16, 1.301], [4.845, 2.004, 2.559], [5.225, 5.979, 6.092], [8.029, 4.559, 5.197], [1.831, 0.958, 10.027], [1.649, 5.73, 4.894], [2.763, 9.79, 0.729], [5.77, 4.066, 1.002], [7.596, 2.407, 2.816], [10.392, 2.691, 5.026], [1.206, 10.504, 7.157], [0.03, 10.042, 2.202], [3.95, 10.854, 5.802], [4.062, 7.842, 0.152], [4.629, 3.956, 9.435], [5.453, 2.8, 5.842], [6.028, 4.728, 3.581], [8.104, 8.859, 2.679], [7.79, 6.322, 1.745], [1.668, 7.328, 2.034], [10.854, 5.306, 0.005], [0.265, 8.892, 4.647], [3.663, 9.769, 3.363], [3.437, 2.863, 0.544], [10.746, 10.469, 10.532], [6.05, 10.879, 4.172], [5.132, 0.944, 9.656], [8.415, 9.158, 6.301], [7.29, 8.513, 0.335], [7.702, 1.657, 5.344], [2.325, 2.558, 4.931], [9.159, 1.001, 8.556], [8.265, 9.677, 9.336], [5.305, 9.005, 7.458], [10.061, 6.195, 5.039], [9.963, 7.601, 0.389], [8.568, 6.197, 7.198], [3.545, 4.243, 2.734], [7.58, 7.084, 4.727], [3.706, 6.866, 3.531], [5.628, 8.656, 4.904], [1.588, 1.768, 1.722], [0.905, 0.44, 4.342], [7.865, 5.46, 9.954]], "Si": [[10.853, 10.218, 3.821], [8.543, 6.037, 5.535], [4.677, 9.976, 4.593], [7.516, 5.828, 8.379], [10.495, 3.126, 6.629], [4.413, 3.34, 1.745], [2.966, 8.768, 10.309], [0.433, 5.879, 5.915], [7.183, 7.84, 1.772]], "Sn": [[3.625, 8.265, 2.061], [2.081, 1.055, 6.162], [7.274, 3.281, 6.499], [6.005, 1.983, 4.117], [4.58, 10.821, 7.946], [7.447, 0.7, 9.515], [1.276, 8.73, 6.335], [9.111, 9.403, 0.214], [2.196, 5.625, 3.026], [0.933, 2.404, 3.513], [4.346, 7.264, 7.232], [0.001, 1.092, 9.15], [7.256, 8.968, 7.832], [7.645, 9.356, 4.521], [1.146, 3.698, 0.423], [3.49, 2.202, 9.629], [5.575, 6.535, 4.239], [1.22, 0.037, 0.876], [8.866, 2.203, 1.01]]}}, "run_times": ["melt and quench on the learned potential PET-MAD-S 1.6 (with VASP's single points, to correct its pressure), 6 runs (96 to 101 atoms): 2,518 to 5,595 s each on 16 vCPUs (AMD EPYC, Intel Xeon).", "r²SCAN+rVV10 relaxation in VASP, 6 runs (96 to 101 atoms): 667 to 1,538 s each on 16 vCPUs (AMD EPYC, Intel Xeon).", "r²SCAN response to a field in VASP, 4 runs (96 to 101 atoms): 1,358 to 3,740 s each on 16 vCPUs (AMD EPYC, Intel Xeon).", "r²SCAN+rVV10 force constants in VASP, 4 runs (96 to 101 atoms): 1,333 to 2,523 s each on 16 vCPUs (AMD EPYC, Intel Xeon).", "r²SCAN+rVV10 elastic constants in VASP, 6 runs (96 to 101 atoms): 2,257 to 3,285 s each on 16 vCPUs (AMD EPYC, Intel Xeon).", "HSE06 levels in VASP, 4 runs (96 to 101 atoms): 219 to 310 s each on 16 vCPUs (AMD EPYC, Intel Xeon).", "r²SCAN optical spectrum in VASP, 4 runs (96 to 101 atoms): 1,002 to 2,256 s each on 16 vCPUs (AMD EPYC, Intel Xeon).", "r²SCAN response to a field in VASP (again, by damped steps, as the Born charges had missed their sum rule) (101 atoms): 6,851 s on 16 vCPUs (AMD EPYC)."]}